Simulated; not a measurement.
{"formula": "K3CaPu2O9", "space_group": "Cm", "property": "Bader charges", "method": {"name": "r²SCAN+U (U = 1 eV on Pu), with Bader's analysis of the density", "program": "our DFT code", "known_error": "In our tests on over 100 crystals, our DFT code's and VASP's mean charges of an element differed by 0.01 e in the median, and by about 0.3 e at most, in perchlorates, where our DFT code's match a calculation with all the electrons."}, "notes": ["Sites are numbered by element in the order of the structure's list, and are given only where an element's atoms differ by 0.05 e or more.", "A Bader charge is not an oxidation state: in a salt it's usually smaller, and in an alloy it also counts how the atoms share the space.", "Our own script averages the atoms' charges, and gives any maximum of the density on a bond between two like atoms of a non-metal or metalloid to those atoms.", "The values leave out spin–orbit coupling.", "The remaining notes are on the crystal's structure and ground state.", "With spin–orbit coupling a gap in r²SCAN+U is usually too narrow, so it needn't be nearer the real one than the gap without.", "r²SCAN+U can choose the wrong magnetic order, or give one to a crystal that really has none.", "With a U, an order of the f orbitals can distort a crystal far more than it really does."], "caution": "The crystal's structure or ground state is in some doubt; see the notes after the results.", "structure": {"cell": {"a": 10.458, "b": 5.997, "c": 7.39, "beta": 90.16}, "sites": [["K", "2a", 0, 0, 0], ["K", "2a", 0.3318, 0, 0.3155], ["K", "2a", 0.6643, 0, 0.6617], ["Ca", "2a", 0.6653, 0, 0.1574], ["Pu", "2a", 0.3329, 0, 0.825], ["Pu", "2a", 0.998, 0, 0.4947], ["O", "2a", 0.1503, 0, 0.6594], ["O", "2a", 0.492, 0, 0.97], ["O", "2a", 0.8499, 0, 0.3387], ["O", "4b", 0.0778, 0.2314, 0.3466], ["O", "4b", 0.2559, 0.2307, 0.9781], ["O", "4b", 0.4113, 0.2518, 0.6514]], "relaxed_in": "r²SCAN+U (U = 1 eV on Pu)", "starting_structure": "a calculated one from the Alexandria database"}, "values": {"mean_charges_e": {"K": 0.86, "Ca": 1.61, "Pu": 2.7, "O": -1.07}, "charges_of_unlike_sites_e": {"Pu1": 2.66, "Pu2": 2.75, "O1": -1.05, "O2": -1.12, "O3": -1.03, "O4": -1.05, "O5": -1.09, "O6": -1.06}, "mean_basin_volumes_Å3": {"K": 18.4, "Ca": 11.6, "Pu": 13.5, "O": 15.3}}, "ground_state": {"method": "r²SCAN+U", "program": "our DFT code", "energy_above_hull_meV_per_atom": 41, "magnetic_order": "ferrimagnetic"}, "notes_on_the_results": {"notes": ["The remaining notes are on the crystal's structure and ground state.", "The crystal's relaxation began in space group P-3m1 with 15 atoms in the primitive cell, and didn't keep that symmetry.", "The ground state's moments on plutonium are the spins alone, without the orbital moments that spin–orbit coupling brings. The real moments on plutonium, and their order, may be quite different, or they may vanish."]}, "run_times": {"this_property": ["Our DFT code, r²SCAN+U single point with Bader charges (15 atoms, 160 k-points, spin-polarised): 49 s on 16 vCPUs (Intel Xeon)."]}}